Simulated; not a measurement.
{"formula": "K2NiF4", "space_group": "I4/mmm", "property": "Bader charges", "method": {"name": "r²SCAN+U (U = 2.4 eV on Ni), with Bader's analysis of the density", "program": "our DFT code", "known_error": "In our tests on over 100 crystals, our DFT code's and VASP's mean charges of an element differed by 0.01 e in the median, and by about 0.3 e at most, in perchlorates, where our DFT code's match a calculation with all the electrons."}, "notes": ["A Bader charge is not an oxidation state: in a salt it's usually smaller, and in an alloy it also counts how the atoms share the space.", "Our own script averages the atoms' charges, and gives any maximum of the density on a bond between two like atoms of a non-metal or metalloid to those atoms.", "The remaining notes are on the crystal's structure and ground state.", "In our tests on five chlorides and bromides, the gap in r²SCAN with a U was up to 1.5 eV too narrow. We have tested no fluoride, whose gap may be several eV too narrow.", "r²SCAN+U can choose the wrong magnetic order, or give one to a crystal that really has none."], "values": {"mean_charges_e": {"K": 0.89, "Ni": 1.48, "F": -0.81}, "mean_basin_volumes_Å3": {"K": 18.8, "Ni": 8.5, "F": 14.5}}, "structure": {"cell": {"a": 4.01, "c": 13.039}, "sites": [["K", "4e", 0, 0, 0.3548], ["Ni", "2a", 0, 0, 0], ["F", "4c", 0, 0.5, 0], ["F", "4e", 0, 0, 0.1539]], "relaxed_in": "r²SCAN+U (U = 2.4 eV on Ni)", "starting_structure": "a measured one from the Crystallography Open Database"}, "ground_state": {"method": "r²SCAN+U", "program": "our DFT code", "energy_above_hull_meV_per_atom": 0, "magnetic_order": "antiferromagnetic"}, "run_times": {"this_property": ["Our DFT code, r²SCAN+U single point with Bader charges (14 atoms, 200 k-points, spin-polarised): 18 s on 16 vCPUs (AMD EPYC)."]}}